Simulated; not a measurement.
{"material": "amorphous SiO₂/largely crystalline HfO₂ with an oxide layer of 75% Dy and 25% Cs", "family": "dipole layers between amorphous silica and largely crystalline hafnia", "design": {"dopant": "Dy", "codopant": "Cs", "share": 25}, "added_cations_1e14_per_cm2": {"Cs": 1.81, "Dy": 5.44}, "method": "Learned potentials made this structure. NEP89 quenched the two films, and PET-MAD relaxed them, and then, with every mass set to 25 u, melted the middle of the stack at 5000 K, held it at 3200 K for 4.5 ps, cooled it to 1400 K in 9 ps and then to 100 K, and relaxed it. r²SCAN in our DFT code at 500 eV (PAW, Γ point, dipole correction) then relaxed it for up to 12 steps, towards 0.12 eV/Å. Atoms tagged 0 stayed where the potentials put them, and those tagged 2 moved as one body. The undoped stacks' and crystalline oxides' values were calculated beforehand in our DFT code, with the same PAW files. A threshold shift is the vacuum step of a blank, which is the same stack with a layer of HfO₂, less this stack's. The learned potential is poor for open 4f shells, so it melted Y in place of Dy, and only the DFT relaxation tells the two apart. There Dy is trivalent, with its 4f electrons held in the core, so their levels are left out of the gap.", "check_against_measurements": "This method missed its check: for six elements, differences between mean shifts were 0.32 V off, where 0.25 was allowed and predicting no change gives 0.44. That supports a large change's direction, and not its size. The other quantities are unchecked. No measured shift was compared for Cs. Measured with Dy alone, in other stacks: about −0.25 V from a 1 nm cap, of which an unknown share reached the interface (Van Elshocht et al., Journal of Vacuum Science and Technology B 27, 209, 2009).", "limits": "There is no silicon channel, gate metal or fixed charge, and the layer was put at the interface by hand. The potentials have no explicit long-range electrostatics. PET-MAD's energies favour large dipoles more than r²SCAN's do, so it probably exaggerates differences between layers. The slab's free faces can set its gap. The melt's height is fixed by an assumed volume for each oxide, which the added thickness mostly repeats.", "note": "This is one small glass. Its step scatters from glass to glass by 0.6 to 1.2 V, depending on the layer, so only the mean of many is a prediction. A state's shares are as our DFT code divides it among the atoms, and another division would give other shares.", "caution": "Some of these results are doubtful; see the notes after them.", "zero_of_the_shifts": "The blank only adds HfO₂ to HfO₂, which should shift nothing, yet its vacuum step lies 0.26 ± 0.05 V from that of the stack with no layer, for an unknown cause. So the zero of these shifts is unsure by about that much, and those from the blank were mostly more negative than the measured ones.", "threshold_shift_of_all_cells_V": {"mean": -0.76, "standard_error": 0.079, "cells": 125, "mean_from_the_stack_with_no_layer": -0.489}, "r2SCAN": {"vacuum_step_hafnia_less_silica_eV": -1.539, "slab_gap_eV": 3.731, "highest_filled_state_shares": {"O": 0.94, "Si": 0.04, "Hf": 0.0, "Dy": 0.02, "Cs": 0.0}, "lowest_empty_state_shares": {"O": 0.39, "Si": 0.0, "Hf": 0.61, "Dy": 0.0, "Cs": 0.0}, "threshold_shift_V": 0.2, "largest_force_left_eV_per_angstrom": 0.118, "dopants": {"Cs": {"effective_coordination_number": 7.39, "oxygen_bond_angstrom": 3.108, "share_of_its_oxygens_on_Si": 0.64, "share_of_its_oxygens_on_Hf": 0.5}, "Dy": {"effective_coordination_number": 5.06, "oxygen_bond_angstrom": 2.24, "share_of_its_oxygens_on_Si": 0.56, "share_of_its_oxygens_on_Hf": 0.56}}, "Si_O_Si_bridges": 40, "oxygens_on_one_Si": 16, "O_O_bonds": 0}, "structure_from_the_learned_potentials": {"cell_angstrom": [10.5, 10.5, 30.0], "elements": "O Si O O O O Si O O O Si O O O Si O O Si O Si O Si O O O Si O Si Si O Si Si O O O O Si O O O O O Si O O O O O Si Si Si Si O O O O O O O O Si O O Si Si Si O O Si O Si O Hf O O O Hf Hf Hf O O O Hf Hf O O O Hf Hf O O Hf O O O O Hf O O Hf Hf Hf O O O O O O Hf O Hf O O O O O Hf O Hf Hf O Hf O Hf O O O O O O Hf O Hf O O O O O Hf Hf O O O O Dy Dy O O O Cs O O Dy Dy O O O O Cs Dy Dy O", "tags": "101011110110010110111010100010111101110000100001001010100100000101101100222222211122122112121111122112221122211121212121212121212211221212111211111111111111111111", "positions_angstrom": [[6.486, 4.216, 12.336], [9.276, 6.598, 8.982], [5.798, 8.915, 10.176], [2.996, 5.014, 5.265], [8.269, 2.674, 10.886], [1.31, 4.168, 18.93], [1.456, 6.01, 13.672], [9.82, 8.461, 16.113], [1.563, 6.036, 6.996], [8.904, 6.426, 10.583], [7.682, 0.06, 12.626], [9.256, 2.443, 7.55], [2.486, 1.594, 8.99], [3.163, 2.27, 13.789], [8.118, 1.306, 7.439], [6.789, 9.282, 12.823], [9.963, 8.094, 12.436], [5.619, 5.34, 8.536], [4.366, 0.623, 11.221], [4.461, 9.7, 10.528], [8.11, 6.34, 12.978], [3.418, 9.474, 7.519], [6.633, 7.556, 15.364], [8.483, 7.932, 8.464], [5.335, 9.18, 16.944], [4.455, 5.193, 5.968], [5.246, 6.572, 5.606], [1.819, 4.564, 6.333], [5.094, 7.937, 15.865], [4.248, 5.209, 7.626], [3.48, 3.833, 13.71], [1.05, 2.161, 9.668], [10.126, 1.225, 9.572], [1.253, 10.164, 13.753], [0.328, 7.123, 8.929], [6.909, 1.53, 12.777], [0.22, 7.09, 16.442], [3.755, 4.3, 12.105], [0.644, 3.569, 8.837], [4.739, 2.2, 7.682], [10.146, 8.079, 6.554], [4.772, 8.794, 6.943], [9.473, 6.57, 12.189], [6.522, 4.073, 8.017], [7.016, 1.912, 6.405], [3.622, 9.763, 9.122], [6.17, 6.789, 8.064], [8.315, 0.074, 11.101], [5.922, 2.996, 6.926], [5.887, 7.631, 6.691], [8.564, 1.282, 10.05], [8.675, 8.676, 7.038], [4.728, 4.264, 14.581], [8.685, 10.321, 7.087], [1.341, 2.178, 11.232], [0.257, 4.085, 6.23], [2.465, 3.141, 6.854], [0.221, 5.632, 12.651], [2.119, 8.528, 7.372], [7.323, 1.287, 8.853], [10.026, 3.853, 7.683], [3.101, 0.407, 6.786], [5.366, 3.873, 5.666], [5.13, 4.296, 11.31], [0.922, 7.451, 7.435], [6.857, 2.72, 11.684], [5.58, 2.862, 10.666], [9.201, 5.213, 8.083], [3.946, 7.77, 13.03], [5.375, 5.436, 10.149], [3.167, 1.871, 7.534], [7.318, 8.254, 6.2], [9.664, 2.413, 23.205], [8.309, 9.417, 24.666], [3.058, 5.913, 24.676], [8.308, 5.912, 24.667], [9.676, 5.912, 23.198], [7.007, 4.16, 24.305], [9.676, 9.414, 23.197], [9.427, 5.931, 21.059], [8.868, 0.051, 13.75], [4.588, 6.62, 16.618], [1.762, 7.662, 24.306], [7.013, 7.663, 24.297], [1.648, 2.452, 20.745], [8.25, 0.677, 22.715], [5.859, 2.415, 24.734], [8.02, 4.224, 20.705], [0.124, 5.826, 19.095], [3.0, 4.155, 22.724], [9.308, 7.567, 19.042], [1.754, 0.665, 24.313], [1.092, 7.32, 17.786], [4.242, 9.442, 21.017], [6.704, 2.897, 17.975], [3.685, 8.844, 11.821], [5.119, 9.437, 18.981], [0.606, 2.413, 24.735], [5.529, 4.16, 22.921], [10.223, 9.156, 14.081], [2.775, 4.167, 20.504], [4.424, 5.913, 23.203], [0.28, 4.16, 22.922], [5.868, 5.918, 24.725], [6.714, 8.121, 19.168], [6.851, 5.802, 20.47], [3.012, 7.665, 22.721], [5.528, 0.667, 22.921], [4.412, 2.414, 23.212], [9.433, 2.442, 20.99], [2.686, 0.72, 20.51], [4.061, 5.896, 21.062], [5.869, 9.412, 24.727], [6.863, 2.589, 20.745], [5.539, 7.665, 22.909], [9.037, 9.41, 20.999], [7.007, 0.666, 24.304], [4.143, 2.35, 21.075], [4.423, 9.415, 23.205], [0.127, 2.394, 19.061], [3.05, 2.416, 24.694], [2.911, 7.667, 20.677], [8.251, 4.154, 22.716], [5.401, 2.261, 19.374], [0.617, 5.916, 24.729], [1.647, 9.31, 20.583], [3.058, 9.416, 24.677], [1.355, 0.782, 18.876], [0.28, 0.667, 22.922], [2.999, 0.677, 22.726], [8.045, 7.495, 20.608], [9.179, 4.316, 19.098], [1.755, 4.16, 24.312], [8.3, 2.415, 24.684], [9.278, 0.702, 19.021], [0.291, 7.664, 22.912], [7.789, 3.988, 15.258], [8.264, 7.665, 22.712], [8.129, 0.808, 20.602], [8.222, 3.94, 17.141], [7.106, 5.66, 17.591], [0.616, 9.41, 24.728], [9.861, 2.739, 17.24], [1.585, 6.151, 20.439], [7.835, 7.579, 17.208], [6.501, 5.469, 14.392], [6.482, 0.352, 19.577], [5.196, 6.779, 12.715], [4.213, 3.967, 19.064], [5.508, 1.447, 15.509], [2.534, 6.966, 13.014], [4.045, 0.739, 18.926], [6.774, 7.637, 11.476], [2.589, 0.812, 12.363], [3.937, 7.78, 19.005], [0.842, 6.884, 14.936], [2.095, 4.624, 14.147], [4.198, 8.392, 14.54], [10.249, 2.712, 14.112], [5.186, 5.934, 18.654], [0.112, 9.472, 19.085], [9.715, 5.896, 16.91]]}, "structure_after_r2SCAN": {"cell_angstrom": [10.5, 10.5, 30.0], "elements": "O Si O O O O Si O O O Si O O O Si O O Si O Si O Si O O O Si O Si Si O Si Si O O O O Si O O O O O Si O O O O O Si Si Si Si O O O O O O O O Si O O Si Si Si O O Si O Si O Hf O O O Hf Hf Hf O O O Hf Hf O O O Hf Hf O O Hf O O O O Hf O O Hf Hf Hf O O O O O O Hf O Hf O O O O O Hf O Hf Hf O Hf O Hf O O O O O O Hf O Hf O O O O O Hf Hf O O O O Dy Dy O O O Cs O O Dy Dy O O O O Cs Dy Dy O", "tags": "101011110110010110111010100010111101110000100001001010100100000101101100222222211122122112121111122112221122211121212121212121212211221212111211111111111111111111", "positions_angstrom": [[6.482, 4.264, 12.323], [9.276, 6.598, 8.982], [5.884, 8.924, 10.03], [2.996, 5.014, 5.265], [8.269, 2.718, 10.844], [1.196, 4.209, 18.491], [1.422, 6.009, 13.47], [9.903, 8.577, 15.962], [1.563, 6.036, 6.996], [8.836, 6.389, 10.553], [7.655, 0.06, 12.554], [9.256, 2.443, 7.55], [2.486, 1.594, 8.99], [3.113, 2.278, 13.694], [8.118, 1.306, 7.439], [6.705, 9.316, 12.68], [9.973, 8.09, 12.268], [5.619, 5.34, 8.536], [4.516, 0.587, 11.207], [4.559, 9.697, 10.44], [8.082, 6.432, 12.998], [3.418, 9.474, 7.519], [6.531, 7.881, 15.054], [8.483, 7.932, 8.464], [4.973, 9.331, 16.568], [4.455, 5.193, 5.968], [5.246, 6.572, 5.606], [1.819, 4.564, 6.333], [4.96, 8.101, 15.491], [4.248, 5.209, 7.626], [3.431, 3.842, 13.65], [1.048, 2.172, 9.651], [10.137, 1.242, 9.568], [1.286, 10.182, 13.527], [0.328, 7.123, 8.929], [6.931, 1.552, 12.722], [0.243, 7.145, 16.189], [3.735, 4.313, 12.062], [0.644, 3.569, 8.837], [4.739, 2.2, 7.682], [10.146, 8.079, 6.554], [4.772, 8.794, 6.943], [9.409, 6.576, 12.139], [6.522, 4.073, 8.017], [7.016, 1.912, 6.405], [3.622, 9.763, 9.122], [6.17, 6.789, 8.064], [8.348, 0.099, 11.068], [5.922, 2.996, 6.926], [5.887, 7.631, 6.691], [8.57, 1.312, 10.033], [8.675, 8.676, 7.038], [4.666, 4.24, 14.549], [8.685, 10.321, 7.087], [1.366, 2.231, 11.204], [0.257, 4.085, 6.23], [2.465, 3.141, 6.854], [0.145, 5.591, 12.54], [2.119, 8.528, 7.372], [7.323, 1.287, 8.853], [10.026, 3.853, 7.683], [3.101, 0.407, 6.786], [5.366, 3.873, 5.666], [5.135, 4.339, 11.309], [0.922, 7.451, 7.435], [6.864, 2.77, 11.662], [5.575, 2.905, 10.655], [9.201, 5.213, 8.083], [3.86, 7.741, 12.781], [5.375, 5.468, 10.138], [3.167, 1.871, 7.534], [7.318, 8.254, 6.2], [9.459, 2.439, 22.721], [8.104, 9.443, 24.182], [2.853, 5.939, 24.192], [8.104, 5.938, 24.183], [9.472, 5.938, 22.715], [6.802, 4.186, 23.821], [9.472, 9.44, 22.713], [9.228, 5.936, 20.605], [8.835, -0.016, 13.683], [4.563, 6.664, 16.093], [1.557, 7.688, 23.822], [6.809, 7.689, 23.813], [1.483, 2.465, 20.277], [8.045, 0.703, 22.231], [5.654, 2.441, 24.25], [7.816, 4.188, 20.194], [0.002, 5.84, 18.76], [2.796, 4.181, 22.24], [9.206, 7.569, 18.626], [1.549, 0.691, 23.829], [1.098, 7.327, 17.542], [4.072, 9.451, 20.543], [6.687, 3.177, 17.822], [3.686, 8.775, 11.56], [4.968, 9.462, 18.564], [0.402, 2.439, 24.251], [5.324, 4.186, 22.437], [10.285, 9.168, 13.884], [2.635, 4.197, 20.04], [4.22, 5.939, 22.719], [0.076, 4.186, 22.438], [5.664, 5.944, 24.241], [6.635, 8.195, 18.636], [6.724, 5.812, 19.842], [2.808, 7.691, 22.237], [5.323, 0.693, 22.437], [4.207, 2.44, 22.728], [9.25, 2.471, 20.507], [2.512, 0.73, 20.025], [3.921, 5.905, 20.6], [5.665, 9.437, 24.243], [6.666, 2.554, 20.428], [5.334, 7.69, 22.425], [8.87, 9.434, 20.51], [6.802, 0.692, 23.82], [3.963, 2.391, 20.61], [4.219, 9.441, 22.721], [0.008, 2.421, 18.616], [2.845, 2.442, 24.21], [2.769, 7.655, 20.184], [8.046, 4.18, 22.233], [5.252, 2.3, 18.995], [0.412, 5.942, 24.246], [1.508, 9.308, 20.045], [2.853, 9.442, 24.193], [1.227, 0.812, 18.385], [0.076, 0.693, 22.438], [2.794, 0.703, 22.242], [7.899, 7.516, 20.124], [9.097, 4.342, 18.673], [1.551, 4.186, 23.828], [8.096, 2.441, 24.2], [9.149, 0.741, 18.543], [0.086, 7.69, 22.428], [7.7, 3.901, 14.886], [8.059, 7.691, 22.228], [7.982, 0.822, 20.117], [8.196, 3.993, 16.722], [7.02, 5.755, 16.829], [0.412, 9.436, 24.244], [9.798, 2.773, 16.786], [1.437, 6.124, 20.114], [7.823, 7.693, 16.762], [6.366, 5.559, 14.418], [6.354, 0.406, 19.056], [5.144, 6.756, 12.615], [4.082, 3.999, 18.609], [5.514, 1.468, 15.285], [2.472, 6.908, 12.704], [3.906, 0.779, 18.505], [6.742, 7.625, 11.404], [2.659, 0.838, 12.22], [3.899, 7.715, 18.57], [0.858, 7.017, 14.675], [2.056, 4.669, 14.067], [4.007, 8.514, 14.214], [10.247, 2.668, 13.823], [5.128, 5.898, 18.115], [-0.021, 9.5, 18.547], [9.701, 5.955, 16.539]]}, "notes_on_the_results": {"known_limit": "Where our DFT code holds a lanthanide's 4f shell in the core, it uses pslibrary's PAW files with an added f projector. That projector was set by agreement with VASP, so a repeat in VASP isn't wholly independent. "}, "run_times": ["melt and quench of 2 cells with the learned potential PET-MAD, 64 runs (162 atoms): 1,912 to 5,877 s each on 4 vCPUs (AMD EPYC, Intel Xeon).", "r²SCAN relaxation in our DFT code, 126 runs (162 atoms): 134 to 1,678 s each on 16 vCPUs (AMD EPYC, Intel Xeon).", "HSE06 single point in our DFT code, 4 runs (162 atoms): 499 to 772 s each on 16 vCPUs (AMD EPYC)."]}